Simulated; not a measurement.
{"film": "amorphous In–Ga–Zn oxide (In:Ga:Zn = 2:3:1)", "defect": "one H in an oxygen vacancy", "method": "Plane-wave PAW DFT in VASP 6.6.1, with the potentials In_d, Ga_d_GW, Zn, O and H, at 450 eV, in a periodic amorphous cell of about 72 metal atoms, made self-consistent at the one k-point (¼, ¼, ¼). Each run begins with a rough one in PBEsol, which in a charged cell gives a BRMIX warning, as it starts from neutral atoms. Every run is a single point at a structure that r²SCAN relaxed in our DFT code, in a cell that a learned potential had quenched. A defect's structure is a minimum from a search about one site. It needn't be the lowest there, nor its charge the stable one. The cell has one defect for about 100 O, and a uniform background cancels any charge. Its O are matched to the perfect film's by the least movement, which also names any vacant site, and a distance from the defect is from the nearest of that site and its H. r²SCAN and LAK are meta-GGAs, and HSE06 is a screened hybrid. A shift is a core electron's binding energy, as XPS sees it, less its element's mean in the perfect cell. An initial-state shift has no hole, and is that of the depth of r²SCAN's 1s level, for the metals too. A shift with the hole comes from the cost in total energy of taking an electron from one atom's O 1s, In 3d, Ga 2p or Zn 2p shell and out of the cell, while the valence electrons relax, without spin, and the atoms and the other core electrons are held. That cost less the 1s level's depth is set against its mean over eight O, or two atoms of that metal, drawn at random from the perfect cell, and the difference is added to the initial-state shift. A defect's cell is aligned with the perfect one on the levels of the half of the atoms that lie furthest from the defect. The atoms described are any hydroxyl's O, the nearest metal to any H on metal and, where electrons are trapped, the nearby metal or pair of metals whose spheres gain most s electrons in r²SCAN. Beside an H, those must also match the metals that hold the electrons in our DFT code. If that leaves no O or no metal, the most changed one is added, which is that within 4 Å whose 1s level the defect moves most, up or down. In, Ga and Zn count as bonded to O within 2.65, 2.35 and 2.5 Å, and to H within 2.45, 2.2 and 2.25, and H to O within 1.3.", "film's_making": "The film is modelled by 8 cubic, periodic and stoichiometric cells of 174 atoms, with no surface and no hydrogen of their own. A learned potential cooled each from a melt, at 10 K/ps from 1,900 to 700 K, at no pressure. r²SCAN relaxed the cells to zero pressure, though a cube keeps a shear stress of about 1 GPa, and aged them: it put a vacancy (neutral, and +2) or a proton at each O, or a hydride beside each metal atom, relaxed, undid that and relaxed again, and kept any form that was over 0.04 eV lower with no O–O or metal–metal bond. A wider search can still find lower ones. A sputtered or ALD film isn't made so, and its structure may differ.", "known_errors": "An initial-state shift can have the wrong sign beside a defect: in our first 450 or so defects, r²SCAN's hole added 0.4 to 1.0 eV at a hydroxyl, and took 0.3 to 1.0 eV from a metal with trapped electrons, 0.2 ± 0.1 from a hydride's metal and 0.1 ± 0.2 from an O beside a vacancy. Beside a charged defect that was alone, with no free carriers, the shifts would be roughly 0.2 eV higher for each positive charge and lower for each negative one, which can be 100% of them, and that isn't added. The few drawn atoms leave the zero of the shifts with a hole unsure by about 0.04 eV, or 8% of a shift of 0.5 eV. In five defects' cells, a cutoff of 600 eV or four k-points moved r²SCAN's shifts by at most 0.01 eV, or 2% of their mean size. Between gases, such shifts were within about 5% of those of PySCF with all electrons, though each metal had only two or three gases. No larger cell was tried, and no second code has repeated a film.", "lab_check": "Against hydroxyls' measured O 1s shifts in eight crystalline hydroxides and oxyhydroxides, r²SCAN's were 14% (0.16 eV) off on average, mostly too small, which passes our bar of 25%. LAK's and HSE06's were 12% off. In amorphous InGaZnO₄, ZnGa₂O₄ and ZnAl₂O₄, seven separations of O 1s from a metal's line, less the same in that metal's own oxide, were 92% (0.23 eV) off in r²SCAN, which misses that bar, though the sources themselves scatter by 0.1 to 0.3 eV. The shifts of metal–metal bonds in GaSe and InSe had the right sign and were 33% too small, but are too few for a test. No shift at a vacancy or a hydride was checked.", "series": "XPS shifts: single H atoms in oxygen vacancies in amorphous In–Ga–Zn oxide (In:Ga:Zn = 2:3:1)", "cell": {"name": "cell 7, site 124", "atoms_with_no_defect": "In24 Ga36 Zn12 O102", "side_Å": 12.98, "film's_density_g/cm³": 5.81}, "charge": "−1", "hydrogen_is": "H on metal", "metals_about_the_vacant_site_in_the_perfect_film": "InGa2", "atoms_within_4_Å_of_the_defect_or_described_below,_by_their_numbers_in_this_cell,_xyz_in_Å": "the vacant site: 0.84 0.52 0.47; H 173: 0.00 0.00 0.00; Ga 31: 0.70 -1.09 -0.84; Ga 27: 0.57 2.19 0.78; In 19: 1.56 0.17 2.13; O 131: 0.94 -0.04 -2.38; O 168: -2.33 -0.89 0.70; O 86: -0.47 -2.50 -0.75; O 83: -1.30 2.24 0.72; O 145: 1.09 2.80 -0.95; O 126: 2.43 -1.67 -0.43; Ga 53: -2.19 -1.71 -0.88; O 172: 0.49 -1.72 2.35; Zn 63: -2.74 0.96 0.77; Ga 47: 1.77 1.64 -2.21; O 148: 0.30 0.77 3.76; O 161: 3.44 1.09 -1.63; O 144: 0.91 3.78 1.74; Ga 24: 3.83 -0.60 -1.05; O 136: 3.55 1.69 2.53; In 9: -0.26 -3.41 1.27; O 92: -3.04 -0.67 -2.17; O 111: 3.05 -0.85 3.26", "about_this_form": ["This form is a minimum in r²SCAN, but not in HSE06. Relaxing it in HSE06 in our DFT code led to another structure, with a move of 1.0 Å and a formation energy about 0.1 eV lower. All values here, HSE06's included, are at r²SCAN's structure.", "Its H is bonded as at charge +1, and metals nearby trap the two further electrons. Except in Ga-rich films with no In, such forms nearly always lie over their site's form at +1 in HSE06, even with the Fermi level at the conduction edge.", "The film doesn't go back once this defect is undone, so its changes include a lasting rearrangement."], "atoms": [{"line": "O 1s of atom 136", "is": "the most changed O within 4 Å", "neighbours_(and_how_many_O_each_metal_has)": "In at 2.07 Å (5 O), In at 2.13 Å (6 O), In at 2.15 Å (6 O), In at 2.54 Å (4 O)", "from_the_defect_Å": 3.6, "in_the_perfect_film": "In at 2.11 Å (5 O), In at 2.22 Å (6 O), In at 2.28 Å (6 O), In at 2.33 Å (5 O)", "moved_from_there_Å": 0.36, "initial-state_shift_in_r²SCAN_eV": -0.34, "of_which_the_change_from_the_perfect_film_eV": -0.4, "shift_with_the_hole_eV": {"r²SCAN": -0.61, "LAK": -0.64, "HSE06": -0.61}}, {"line": "Ga 2p of atom 31", "is": "the nearest metal to an H on metal", "neighbours": "O at 1.84, 1.88 and 1.88 Å; H at 1.54 Å; nearest metal Ga at 2.96 Å", "from_the_defect_Å": 1.54, "in_the_perfect_film": "O at 1.85, 1.86, 1.87, 2.06 and 2.09 Å; nearest metal Ga at 2.76 Å", "moved_from_there_Å": 0.3, "initial-state_shift_in_r²SCAN_eV": 0.36, "of_which_the_change_from_the_perfect_film_eV": 0.1, "shift_with_the_hole_eV": {"r²SCAN": 0.17, "LAK": 0.16, "HSE06": 0.18}}, {"line": "In 3d of atom 19", "is": "a metal with a share of the trapped electrons", "neighbours": "O at 2.13, 2.13, 2.18 and 2.54 Å; nearest metal Ga at 2.62 Å", "from_the_defect_Å": 1.84, "in_the_perfect_film": "O at 2.07, 2.07, 2.09, 2.11 and 2.33 Å; nearest metal Ga at 3.26 Å", "moved_from_there_Å": 0.37, "s_electrons_gained_in_r²SCAN": 0.15, "initial-state_shift_in_r²SCAN_eV": 0.06, "of_which_the_change_from_the_perfect_film_eV": 0.14, "shift_with_the_hole_eV": {"r²SCAN": -0.42, "LAK": -0.45, "HSE06": -0.45}}, {"line": "Ga 2p of atom 27", "is": "a metal with a share of the trapped electrons", "neighbours": "O at 1.87, 1.89 and 1.91 Å; nearest metal In at 2.62 Å", "from_the_defect_Å": 1.72, "in_the_perfect_film": "O at 1.83, 1.84, 1.84 and 1.86 Å; nearest metal Ga at 3.02 Å", "moved_from_there_Å": 0.44, "s_electrons_gained_in_r²SCAN": 0.09, "initial-state_shift_in_r²SCAN_eV": 0.11, "of_which_the_change_from_the_perfect_film_eV": 0.02, "shift_with_the_hole_eV": {"r²SCAN": -0.45, "LAK": -0.51, "HSE06": -0.44}}], "other_atoms_within_4_Å": {"columns": "the atom (and its neighbours), its distance from the defect in Å, its initial-state shift in r²SCAN, and the change in that from the perfect film, in eV", "rows": ["O 131 (Ga3) 2.56 0.71 0.26", "O 168 (GaZn2) 2.59 -0.70 0.12", "O 86 (InGa2) 2.65 0.32 0.35", "O 83 (Ga2Zn) 2.69 0.14 -0.15", "O 145 (InGa2Zn) 2.71 0.54 0.04", "O 126 (Ga3) 2.86 0.93 0.39", "Ga 53 (4 O) 2.91 -0.16 0.22", "O 172 (In2Ga) 2.94 -0.34 0.03", "Zn 63 (4 O) 3.00 -0.14 -0.07", "Ga 47 (4 O, was 5 O) 3.05 0.36 0.03", "O 148 (InGaZn) 3.34 -0.39 -0.21", "O 161 (InGa2) 3.39 0.26 -0.07", "O 144 (In2Ga) 3.50 -0.12 -0.20", "Ga 24 (4 O) 3.54 0.15 -0.18", "In 9 (6 O) 3.65 0.15 0.40", "O 92 (In2Ga2, was InGa2) 3.79 0.25 0.39", "O 111 (In2Ga) 3.81 -0.15 -0.13"]}, "initial-state_shifts_in_r²SCAN_of_the_cell's_101_O": {"mean_change_from_the_perfect_film_of_the_13_within_4_Å_eV": 0.03, "greatest_eV": {"here": 0.93, "at_the_same_sites_in_the_perfect_film": 0.7}, "number_over_+0.8_eV": {"here": 2, "at_the_same_sites_in_the_perfect_film": 0}}, "rough_addition_to_the_shifts_beside_the_defect_if_it_were_alone,_with_no_background_or_free_carriers,_as_a_point_charge_in_the_film's_calculated_static_permittivity_eV": -0.2, "mean_seconds_for_one_hole_on_16_vCPUs,_with_the_last_two_starting_from_r²SCAN's_orbitals": {"the start in PBEsol": 277, "r²SCAN": 546, "LAK": 596, "HSE06": 3091}, "run_times": ["r²SCAN ground state, with core levels and field gradients, in VASP, 2 runs (174 atoms): 712 to 748 s each on 16 vCPUs (AMD EPYC, Intel Xeon).", "single points with a core hole in r²SCAN, then LAK, then HSE06, in VASP, 4 runs (174 atoms): 2,878 to 5,166 s each on 16 vCPUs (AMD EPYC, Intel Xeon).", "LAK ground state, with core levels and field gradients, in VASP (174 atoms): 971 s on 16 vCPUs (AMD EPYC).", "HSE06 ground state, with core levels and field gradients, in VASP (174 atoms): 3,437 s on 16 vCPUs (Intel Xeon)."]}